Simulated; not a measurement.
{"formula": "LaSnH", "space_group": "Cmcm", "property": "band gap", "method": {"name": "HSE06, without phonons or spin–orbit coupling, but for the values that name the coupling", "program": "dft", "known_error": "In our tests HSE06 closed several narrow gaps, of up to 0.3 eV, and an optical one of 0.75 eV. A zero can also be false where the real crystal has a lower symmetry."}, "values": {"band_gap_eV": 0.0, "band_gap_with_spin_orbit_eV": 0.0}, "structure": {"cell": {"a": 4.493, "b": 12.733, "c": 4.464}, "sites": [["La", "4c", 0, 0.1567, 0.25], ["Sn", "4c", 0, 0.4306, 0.25], ["H", "4c", 0, 0.7424, 0.25]], "relaxed_in": "r²SCAN", "starting_structure": "a calculated one from the Alexandria database"}, "ground_state": {"method": "r²SCAN", "program": "dft", "energy_above_hull_meV_per_atom": 0, "band_gap_eV": 0.0, "band_gap_with_spin_orbit_eV": 0.0, "magnetic_order": "none"}, "notes_on_the_results": {"notes": ["When HSE06 is made self-consistent with spin–orbit coupling, there is still no gap."]}, "run_times": {"this_property": ["HSE06 single point with band energies (6 atoms, 162 k-points, bands at 10 k-points): 9 s on 16 vCPUs (AMD EPYC).", "r²SCAN+SOC single point with band energies (6 atoms, 216 k-points, with a search for the band edges over many further k-points): 24 s on 16 vCPUs (Intel Xeon).", "HSE06+SOC single point with band energies (6 atoms, 162 k-points, bands at 4 k-points): 4.2 min on 16 vCPUs (Intel Xeon).", "Together these used 76 vCPU-minutes."]}}